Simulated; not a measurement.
{"material": "amorphous Zr₀.₆Dy₀.₄O₁.₅₄N₀.₁₇ on Ge", "family": "amorphous insulators on silicon, germanium and other cubic channels", "design": {"channel": "Ge", "host": "Zr", "guest": "Dy", "share": 0.4, "nitrogen": 0.1}, "what": "one cell of amorphous Zr₀.₆Dy₀.₄O₁.₅₄N₀.₁₇", "formula": "Dy14Zr21N6O54", "method": "Quenched from the melt with the learned potential PET-MAD, which also gave the vibrations, and relaxed with its cell in r²SCAN (our DFT code). The gap with vibrations is from one snapshot, so its difference from the gap at rest is noisy. A gap is at Γ. It passes over one filled level for every 20 anions, and up to as many empty ones that are spread over fewer than ten atoms. The optical permittivity is from r²SCAN in VASP.", "check_against_measurements": {"summary": "This method failed its check, against internal photoemission from one group on 12 channels and photoemission from seven groups on silicon. Between channels, a change in the insulator's conduction edge over the channel's valence edge was 0.68 eV off (root mean square), where 0.5 was allowed and predicting no change gives 0.70. A change of insulator was 0.69 eV off for electrons, against 0.64, and 0.87 for holes, against 0.92. Without silica, both were about twice as far off as predicting no change. Against internal photoemission, the conduction edges of insulators other than silica lay 0.5 eV too low on silicon, on average, and 0.5 eV too high on germanium. Barriers for holes were 0.7 eV too high on average, and Al₂O₃'s and HfO₂'s on silicon 0.9 to 2.3 eV too high. Nine of the alloy channels weren't compared, SiGe among them. The channel's gap, which the barrier for electrons subtracts, is unchecked, as are the density, the permittivity and the bonds.", "properties": {}}, "known_limit": "Where our DFT code holds a lanthanide's 4f shell in the core, it uses pslibrary's PAW files with an added f projector. That projector was set by agreement with VASP, so a repeat in VASP isn't wholly independent.", "caveats": ["The learned potential treated Dy as Y. DFT has Dy with its 4f shell in the core, so the edges leave out any 4f levels.", "By our own rule, a cell is partly crystallised if its cations' strongest Bragg peak is over half a perfect crystal's. Glassy ones have 0.15 to 0.4 of it, and some lie between.", "The hybrid's gaps of these glasses can miss those of real films by about 2 eV either way. Silica's is 9.9 eV against a measured 8.9 (Afanas'ev and Stesmans, 2000)."], "quench_ps": 13.8, "partly_crystallised": false, "density_g_cm3": 6.332, "optical_permittivity_zz": 4.419, "gap_ev": {"r2scan": 3.582, "hse06": 4.479, "dielectric_dependent_pbe0": 5.026, "dielectric_dependent_pbe0_with_vibrations": 4.802}, "cations": {"Dy": {"anions_around": 6.429, "median_bond_angstrom": 2.3}, "Zr": {"anions_around": 5.857, "median_bond_angstrom": 2.101}}, "largest_force_left_ev_angstrom": 0.045, "structure_from_learned_potential": {"lattice_angstrom": [[11.033, 0.0, 0.0], [0.0, 11.033, 0.0], [0.0, 0.0, 11.033]], "sites_fractional": [["O", 0.2346, 0.607, 0.3709], ["O", 0.5768, 0.7157, 0.3132], ["O", 0.0767, 0.4843, 0.9476], ["Dy", 0.9714, 0.4, 0.0953], ["Dy", 0.1945, 0.1445, 0.3876], ["O", 0.3141, 0.8146, 0.2897], ["Zr", 0.4271, 0.3577, 0.4704], ["O", 0.5485, 0.0826, 0.7512], ["Dy", 0.9335, 0.8586, 0.6941], ["Zr", 0.9631, 0.9223, 0.2235], ["Zr", 0.1839, 0.1814, 0.0792], ["Dy", 0.6617, 0.5505, 0.2473], ["O", 0.2966, 0.3141, 0.0338], ["O", 0.1132, 0.1438, 0.6833], ["Dy", 0.8804, 0.3716, 0.5024], ["Zr", 0.1708, 0.6059, 0.564], ["Zr", 0.8777, 0.6859, 0.4484], ["O", 0.9384, 0.7019, 0.8365], ["O", 0.6024, 0.4194, 0.8231], ["O", 0.564, 0.182, 0.5301], ["N", 0.2786, 0.7592, 0.5733], ["Zr", 0.1507, 0.427, 0.3533], ["Zr", 0.932, 0.2038, 0.7688], ["O", 0.764, 0.8733, 0.8437], ["O", 0.2773, 0.088, 0.216], ["Dy", 0.4532, 0.7648, 0.4532], ["O", 0.6537, 0.0233, 0.0545], ["O", 0.5639, 0.2669, 0.0764], ["O", 0.8144, 0.485, 0.6752], ["O", 0.0172, 0.5368, 0.47], ["N", 0.1383, 0.8595, 0.8053], ["Dy", 0.6337, 0.2562, 0.7129], ["Zr", 0.3067, 0.7955, 0.7534], ["Zr", 0.9577, 0.5182, 0.7976], ["Zr", 0.4182, 0.0617, 0.5922], ["O", 0.7833, 0.379, 0.1514], ["Zr", 0.2211, 0.649, 0.1978], ["O", 0.8759, 0.0714, 0.161], ["O", 0.4632, 0.8755, 0.0905], ["Zr", 0.7774, 0.7139, 0.9418], ["Zr", 0.4307, 0.3864, 0.1498], ["Dy", 0.4754, 0.6818, 0.9908], ["Zr", 0.6868, 0.3805, 0.9809], ["O", 0.0616, 0.9915, 0.368], ["O", 0.1023, 0.9668, 0.0808], ["O", 0.0874, 0.2763, 0.2057], ["O", 0.5276, 0.4148, 0.3114], ["O", 0.8326, 0.5186, 0.9498], ["O", 0.7918, 0.2269, 0.3872], ["N", 0.3245, 0.2153, 0.5391], ["O", 0.9573, 0.024, 0.8104], ["O", 0.5339, 0.9285, 0.5331], ["O", 0.3196, 0.9939, 0.7318], ["Zr", 0.1741, 0.8501, 0.42], ["Dy", 0.7143, 0.1837, 0.2038], ["O", 0.8369, 0.8138, 0.316], ["O", 0.2843, 0.3512, 0.7908], ["Zr", 0.6407, 0.5508, 0.6857], ["O", 0.8109, 0.2171, 0.6274], ["N", 0.334, 0.5414, 0.0916], ["O", 0.1226, 0.5758, 0.7335], ["O", 0.0743, 0.2976, 0.4616], ["O", 0.6713, 0.7096, 0.0868], ["O", 0.2893, 0.9849, 0.4669], ["O", 0.566, 0.5013, 0.0717], ["O", 0.0328, 0.7725, 0.5247], ["O", 0.545, 0.6837, 0.6068], ["O", 0.298, 0.0502, 0.9748], ["O", 0.7911, 0.5331, 0.3988], ["O", 0.0734, 0.1921, 0.9342], ["O", 0.5605, 0.4162, 0.5882], ["O", 0.2465, 0.7636, 0.0466], ["O", 0.4726, 0.8403, 0.8375], ["O", 0.078, 0.5244, 0.2061], ["Dy", 0.0673, 0.7903, 0.9738], ["Zr", 0.1638, 0.0416, 0.8259], ["O", 0.8887, 0.8372, 0.0555], ["O", 0.0865, 0.7818, 0.2498], ["N", 0.2721, 0.4508, 0.5315], ["Dy", 0.635, 0.8486, 0.6904], ["O", 0.3413, 0.6277, 0.8459], ["Zr", 0.1944, 0.3121, 0.6416], ["Dy", 0.4939, 0.0168, 0.9312], ["Zr", 0.2924, 0.9227, 0.1355], ["Dy", 0.6441, 0.8705, 0.2042], ["N", 0.7943, 0.2374, 0.8931], ["O", 0.0128, 0.3602, 0.7074], ["O", 0.7939, 0.7216, 0.6028], ["O", 0.6378, 0.6621, 0.8368], ["Dy", 0.8288, 0.0247, 0.9702], ["O", 0.7883, 0.9648, 0.5949], ["O", 0.3072, 0.3375, 0.3068], ["Zr", 0.2573, 0.4769, 0.9152], ["Zr", 0.7152, 0.0884, 0.4828], ["O", 0.6552, 0.0324, 0.3207]]}, "structure_after_r2scan": {"lattice_angstrom": [[10.99, 0.218, -0.153], [0.218, 11.288, -0.015], [-0.153, -0.015, 10.869]], "sites_fractional": [["O", 0.26, 0.6005, 0.3733], ["O", 0.5707, 0.7178, 0.3021], ["O", 0.0811, 0.4852, 0.9491], ["Dy", 0.9749, 0.413, 0.0982], ["Dy", 0.1742, 0.1402, 0.3924], ["O", 0.3044, 0.8202, 0.296], ["Zr", 0.4284, 0.3455, 0.4693], ["O", 0.543, 0.0821, 0.7515], ["Dy", 0.9299, 0.8598, 0.6921], ["Zr", 0.9595, 0.9143, 0.2175], ["Zr", 0.196, 0.1962, 0.0808], ["Dy", 0.6628, 0.5534, 0.2496], ["O", 0.304, 0.3196, 0.0338], ["O", 0.112, 0.1481, 0.6869], ["Dy", 0.8816, 0.376, 0.5048], ["Zr", 0.1807, 0.6023, 0.5656], ["Zr", 0.8863, 0.689, 0.4406], ["O", 0.9422, 0.6985, 0.8295], ["O", 0.5976, 0.4173, 0.8248], ["O", 0.5595, 0.1755, 0.5272], ["N", 0.278, 0.7559, 0.5741], ["Zr", 0.1584, 0.4254, 0.3537], ["Zr", 0.93, 0.2076, 0.7757], ["O", 0.7652, 0.8674, 0.8358], ["O", 0.2641, 0.0874, 0.2228], ["Dy", 0.4464, 0.7493, 0.4468], ["O", 0.6458, 0.0197, 0.0497], ["O", 0.5718, 0.2768, 0.0809], ["O", 0.8134, 0.4931, 0.6717], ["O", 0.0297, 0.5415, 0.4692], ["N", 0.1372, 0.8613, 0.8014], ["Dy", 0.6276, 0.2502, 0.7196], ["Zr", 0.3098, 0.8006, 0.7523], ["Zr", 0.9608, 0.5199, 0.7959], ["Zr", 0.4155, 0.058, 0.5949], ["O", 0.7895, 0.3834, 0.1531], ["Zr", 0.2232, 0.6506, 0.2039], ["O", 0.8745, 0.0645, 0.152], ["O", 0.4584, 0.8778, 0.0927], ["Zr", 0.7797, 0.7117, 0.9389], ["Zr", 0.4364, 0.3951, 0.1513], ["Dy", 0.4744, 0.6857, 0.9967], ["Zr", 0.6893, 0.3825, 0.985], ["O", 0.0474, 0.9907, 0.3684], ["O", 0.0987, 0.9489, 0.0814], ["O", 0.0914, 0.2869, 0.209], ["O", 0.5307, 0.4257, 0.3158], ["O", 0.8382, 0.5183, 0.9487], ["O", 0.7986, 0.2323, 0.386], ["N", 0.3197, 0.211, 0.5398], ["O", 0.9541, 0.0287, 0.808], ["O", 0.5127, 0.9131, 0.5318], ["O", 0.32, 0.9952, 0.742], ["Zr", 0.1672, 0.8539, 0.4292], ["Dy", 0.7231, 0.1841, 0.2002], ["O", 0.8313, 0.8129, 0.3077], ["O", 0.293, 0.3518, 0.7918], ["Zr", 0.6351, 0.539, 0.6879], ["O", 0.8059, 0.2236, 0.6299], ["N", 0.333, 0.5443, 0.0886], ["O", 0.1339, 0.5574, 0.735], ["O", 0.0736, 0.3048, 0.4629], ["O", 0.6736, 0.7151, 0.0829], ["O", 0.2696, 0.9882, 0.4817], ["O", 0.5678, 0.5074, 0.0707], ["O", 0.0343, 0.7721, 0.5308], ["O", 0.5513, 0.6724, 0.5977], ["O", 0.291, 0.053, 0.9818], ["O", 0.8014, 0.5372, 0.3972], ["O", 0.0752, 0.1947, 0.9382], ["O", 0.5609, 0.4044, 0.5886], ["O", 0.2516, 0.7632, 0.0527], ["O", 0.4788, 0.8356, 0.8366], ["O", 0.0825, 0.5305, 0.2108], ["Dy", 0.0726, 0.7854, 0.9679], ["Zr", 0.158, 0.0411, 0.829], ["O", 0.8915, 0.833, 0.0485], ["O", 0.0793, 0.7723, 0.2657], ["N", 0.2737, 0.442, 0.5315], ["Dy", 0.6365, 0.8366, 0.6788], ["O", 0.3418, 0.6348, 0.8429], ["Zr", 0.1942, 0.3119, 0.6445], ["Dy", 0.4837, 0.0084, 0.9261], ["Zr", 0.286, 0.9246, 0.1386], ["Dy", 0.6409, 0.874, 0.2057], ["N", 0.787, 0.2335, 0.8959], ["O", 0.007, 0.3589, 0.708], ["O", 0.8011, 0.7336, 0.5902], ["O", 0.6418, 0.6591, 0.8317], ["Dy", 0.8176, 0.0192, 0.9612], ["O", 0.7804, 0.9705, 0.595], ["O", 0.3163, 0.3369, 0.3025], ["Zr", 0.2599, 0.4845, 0.9066], ["Zr", 0.7223, 0.0998, 0.4822], ["O", 0.6637, 0.0394, 0.3186]]}, "run_times": ["r²SCAN and HSE06 on the channel's crystal in our DFT code (8 atoms): 44 s on 16 vCPUs (Intel Xeon).", "melt, quench and vibrations of the glass with PET-MAD, 6 runs (95 atoms): 856 to 985 s each on 4 vCPUs (Intel Xeon).", "r²SCAN relaxation of the glass in our DFT code, 6 runs (95 atoms): 174 to 399 s each on 16 vCPUs (AMD EPYC, Intel Xeon).", "levels of the glass in our DFT code, once with HSE06 and twice with dielectric-dependent PBE0, 6 runs (95 atoms): 285 to 389 s each on 16 vCPUs (AMD EPYC, Intel Xeon).", "melt and quench of the insulator on the channel with PET-MAD, 10 runs (225 atoms): 520 to 1,247 s each on 16 vCPUs (AMD EPYC, Intel Xeon).", "r²SCAN relaxation of the stack in our DFT code, 10 runs (225 atoms): 283 to 446 s each on 16 vCPUs (AMD EPYC)."]}